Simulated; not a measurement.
{"formula": "CaPdBN", "space_group": "P4/nmm", "property": "vacancy", "of": {"defect": "N vacancy", "charge": 0}, "method": {"name": "r²SCAN supercell, relaxed in a fixed cell", "program": "dft", "known_error": "In 25 pure metals the vacancy's energy was 0.3 eV from the measured one on average and up to 1.1 eV off; no alloy or metallic compound was checked, and of magnetic compounds only two oxides, whose O vacancies were 0.3 and 0.9 eV too high."}, "notes": ["It is in a supercell of 64 atoms that repeats every 10.6 Å.", "In the compound the chemical potential of N is at most its element's, and wherever it is lower, the vacancy costs less by as much."], "caution": "Some of these results are doubtful; see the notes after them.", "values": {"formation_energy_with_its_atom_put_in_its_element_eV": 3.88, "the_same_with_no_atom_moved_eV": 4.37, "element_as": "N₂ molecules", "change_of_net_moment_muB": 0.0}, "structure": {"origin_choice": 2, "cell": {"a": 3.76, "c": 7.617}, "sites": [["Ca", "2c", 0.25, 0.25, 0.3414], ["Pd", "2a", 0.75, 0.25, 0], ["B", "2c", 0.25, 0.25, 0.8323], ["N", "2c", 0.25, 0.25, 0.6538]], "relaxed_in": "r²SCAN", "starting_structure": "a calculated one from the Materials Cloud three-dimensional crystals database, as copied in the data set Massive Atomic Diversity"}, "ground_state": {"method": "r²SCAN", "program": "dft", "energy_above_hull_meV_per_atom": 11, "magnetic_order": "none"}, "notes_on_the_results": {"notes": ["The energy with no atom moved is rough, since it adds the gain by relaxing as found on the relaxation's coarser k-points.", "Relaxing moves the nearest atom, B, by 0.30 Å outwards.", "The final run's finer k-points raised the vacancy's energy by 0.13 eV, which is included. A learned potential (PET-OMat) gave DFT its first guess, and found no other low minimum by pushing the atoms around this vacancy. From the undistorted crystal, DFT reached the same energy.", "The remaining notes are on the crystal's structure and ground state.", "The ground state's bands, in r²SCAN, touch or overlap only slightly, and that functional can close a real gap."]}, "run_times": {"this_property": ["The learned potential PET-OMat, relaxations of a supercell with a vacancy (63 atoms, 1 defect position): 56 s on 16 vCPUs (AMD EPYC).", "r²SCAN relaxation in a fixed cell, 3 runs (16 k-points): from 17 s (64 atoms, 4 steps) to 27 s (63 atoms, 6 steps) on 16 vCPUs (AMD EPYC), summing to 66 s.", "r²SCAN single point, 5 runs (63 atoms): from 23 s (16 k-points, spin-polarised) to 81 s (200 k-points) on 16 vCPUs (AMD EPYC), summing to 3.0 min.", "r²SCAN single point, 3 runs: from 6 s (8 atoms, 128 k-points) to 47 s (63 atoms, 16 k-points) on 4 vCPUs (AMD EPYC), summing to 68 s.", "Together these used 85 vCPU-minutes.", "Its runs, timed or not, include those on the perfect crystal, but not any shared ones behind its element's energy."]}}